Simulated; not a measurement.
{"formula": "CrRh4Ga3", "space_group": "R-3m", "property": "electric field gradients and quadrupole couplings", "method": {"name": "r²SCAN", "program": "dft", "known_error": "In our tests on 74 crystals, none a known magnet or with a U, 83 quadrupole couplings lay typically 10% from the measured ones, but small ones can be far off, and in four salts with nearly degenerate d orbitals Fe's Mössbauer splittings were mostly 1.6 to 3 times too large."}, "notes": ["The gradients are for atoms at rest. Vzz is the tensor's principal value of largest size. A coupling is the size of eQVzz/h, for the isotope's tabulated quadrupole moment Q (Stone, IAEA, INDC(NDS)-0833, 2021). A site's number counts its element's sites in the structure's order.", "The gradients are those of the magnetic state, whose order, uneven filling of the orbitals or slight distortion can give a site a gradient or an asymmetry that the structure's symmetry forbids. Where it makes a site's atoms differ, the largest is given. An NQR line leaves out the hyperfine field of that order, which would split it.", "The remaining notes are on the crystal's structure and ground state.", "r²SCAN can give a metal moments that are too large, or that the real one lacks, and can choose the wrong order."], "caution": "Some of these results are doubtful; see the notes after them.", "values": {"sites": {"Cr": {"Vzz_1e21_V_per_m2": 2.49, "asymmetry": 0.14, "isotope": "53Cr", "quadrupole_coupling_size_MHz": 9.02, "highest_NQR_line_MHz": 4.52}, "Rh1": {"Vzz_1e21_V_per_m2": 1.71, "asymmetry": 0.12}, "Rh2": {"Vzz_1e21_V_per_m2": 1.84, "asymmetry": 0.19}, "Ga1": {"Vzz_1e21_V_per_m2": -1.45, "asymmetry": 0.03, "Vzz_axis": "along c (towards a neighbouring Rh)", "isotope": "69Ga", "quadrupole_coupling_size_MHz": 5.98, "highest_NQR_line_MHz": 2.99}, "Ga2": {"Vzz_1e21_V_per_m2": 1.12, "asymmetry": 0.05, "Vzz_axis": "along c (towards a neighbouring Rh)", "isotope": "69Ga", "quadrupole_coupling_size_MHz": 4.63, "highest_NQR_line_MHz": 2.32}}}, "structure": {"cell": {"a": 4.261, "c": 20.767}, "sites": [["Cr", "3a", 0, 0, 0], ["Rh", "6c", 0, 0, 0.1268], ["Rh", "6c", 0, 0, 0.3782], ["Ga", "3b", 0, 0, 0.5], ["Ga", "6c", 0, 0, 0.2543]], "relaxed_in": "r²SCAN", "starting_structure": "a guess, made by putting other elements into another crystal's structure, and relaxing or resizing it with learned potentials"}, "ground_state": {"method": "r²SCAN", "program": "dft", "energy_above_hull_meV_per_atom": 0, "magnetic_order": "antiferromagnetic"}, "notes_on_the_results": {"notes": ["By Löwdin's projections, Ga1's p orbital along the axis of Vzz holds 0.74 electrons, and the two across it 0.72 each on average; Ga2's p orbital along the axis of Vzz holds 0.75 electrons, and the two across it 0.77 each on average. These counts move charge from anions to cations, so they compare only between sites with like neighbours, and to about 0.03 electron. In our tests an imbalance of under 0.2 electron followed the gradient poorly.", "At Cr, Rh1 and Rh2, a coarser mesh of k-points may change the gradient by up to a quarter, or by 0.04 × 10²¹ V/m² where it is small.", "The remaining notes are on the crystal's structure and ground state.", "In its magnetic order, a distortion strains the crystal by up to 0.2%, which is averaged out in the structure that is given."]}, "run_times": {"this_property": ["r²SCAN single point with electric field gradients, 2 runs (16 atoms, spin-polarised): 44 s (432 k-points) and 76 s (972 k-points) on 16 vCPUs (AMD EPYC).", "r²SCAN single point (16 atoms, 432 k-points, spin-polarised): 52 s on 16 vCPUs (AMD EPYC).", "Together these used 46 vCPU-minutes."]}}